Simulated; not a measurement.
{"formula": "Ba3Ge4", "space_group": "P4_2/mnm", "property": "elastic stiffness", "method": {"name": "r²SCAN, from the stresses under strains of about 1% with the atoms relaxed, at 0 K", "program": "dft", "known_error": "In our tests of r²SCAN on semiconductors and insulators without moments, the bulk modulus was typically 6% from the measured one (167 crystals), and the shear modulus 4%, mostly too high (57). The strained cells have tetrahedra with Blöchl's correction."}, "notes": ["The constants are the independent ones, in Voigt's notation, with x along a and y in the plane of a and b.", "The first three moduli are a polycrystal's, as Hill's means of Reuss's and Voigt's bounds, and they give the sound speeds and the Debye temperature. The hydrostatic bulk modulus is a single crystal's, in the limit of zero pressure. The minimum conductivity is Cahill's estimate of what vibrations alone would carry in the same solid fully disordered, at high temperature, and isn't the crystal's.", "An elastically stable crystal can still have unstable vibrations."], "caution": "The crystal's structure or ground state is in some doubt; see the notes after the results.", "structure": {"cell": {"a": 8.642, "c": 12.122}, "sites": [["Ba", "4d", 0, 0.5, 0.25], ["Ba", "4e", 0, 0, 0.1698], ["Ba", "4f", 0.3385, 0.3385, 0], ["Ge", "8i", 0.0921, 0.698, 0], ["Ge", "8j", 0.1984, 0.1984, 0.3505]], "relaxed_in": "r²SCAN", "starting_structure": "a calculated one from the Materials Project"}, "values": {"bulk_modulus_GPa": 33.9, "shear_modulus_GPa": 19.2, "young_modulus_GPa": 48.5, "poisson_ratio": 0.26, "elastically_stable": true, "elastic_constants_GPa": {"C11": 53.0, "C12": 20.6, "C13": 25.6, "C33": 56.0, "C44": 23.1, "C66": 21.9}, "density_g_per_cm3": 5.15, "hydrostatic_bulk_modulus_GPa": 33.8, "bulk_modulus_bounds_GPa": [33.8, 34.0], "shear_modulus_bounds_GPa": [18.8, 19.6], "universal_anisotropy_index": 0.22, "bulk_over_shear_modulus": 1.76, "young_moduli_along_x_y_z_GPa": [39.4, 39.4, 38.2], "linear_compressibilities_along_x_y_z_per_TPa": [10.8, 10.8, 7.97], "longitudinal_sound_speed_km_per_s": 3.4, "transverse_sound_speed_km_per_s": 1.93, "mean_sound_speed_km_per_s": 2.15, "debye_temperature_K": 201, "minimum_lattice_thermal_conductivity_W_per_m_K": 0.4}, "ground_state": {"method": "r²SCAN", "program": "dft", "energy_above_hull_meV_per_atom": 0, "magnetic_order": "none"}, "notes_on_the_results": {"notes": ["The remaining notes are on the crystal's structure and ground state.", "In r²SCAN, a gap as narrow as this crystal's is often half the real one, or less."]}, "run_times": {"this_property": ["r²SCAN relaxation in a fixed cell for the elastic constants, 4 runs (28 atoms, 384 k-points, 5 steps): 2.6 to 4.9 min each on 16 vCPUs (Intel Xeon), summing to 16 min."]}}